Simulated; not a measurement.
{"property": "hyperfine couplings of a paramagnetic defect, as ESR and ENDOR would see them", "host": "polar orthorhombic HfO₂", "formula": "HfO2", "defect": "Mg on a site of Hf next to N on a site of O", "symbol": "Mg_Hf–N_O", "charge": 2, "spin_S": "1/2", "lies_on": "site 1 of O's 2 kinds (3 Hf at a mean 2.10 Å in the crystal)", "method": "Every coupling is calculated by DFT, and not measured, in the plane-wave PAW program VASP 6.6.1 (a patched build), with the tensors as in Szász, Hornos, Marsman and Gali (Phys. Rev. B 88, 075202). Each is under its method's name: the screened hybrid HSE06; DD-PBE0, an unscreened hybrid with a share of 1/ε∞ = 0.212 of exact exchange (with ε∞ from r²SCAN in our DFT code); the meta-GGA r²SCAN; or the GGA PBEsol. With less exact exchange a trapped carrier tends to spread further. The cell has 144 sites, on r²SCAN's lattice from our DFT code, with the Γ point alone, a cutoff of 405 eV and the PAW files Hf_sv, Mg_pv, N and O. The starting structure and the spin came from an earlier search over sites, shapes and spins, in r²SCAN and HSE06 in our DFT code. HSE06 relaxed it at that spin, aiming at forces under 0.05 eV/Å. Each method was then made self-consistent at that one structure and spin, from HSE06's orbitals. The contact term includes VASP's perturbative term for the core's polarisation at N and O, which VASP finds with a GGA's potential in every method. It leaves out the frozen core's polarisation at Hf and Mg. No quadrupole coupling is given for Hf, as the field gradient there depends too much on the PAW file or on spin–orbit coupling. The calculation is scalar-relativistic, with no spin–orbit coupling, and so has no g shift and no orbital term. It has no vibrations either. Nuclear spins, moments and abundances are from EasySpin's table, after Stone (IAEA INDC(NDS)-0658 and 0650).", "lab_check": "For nuclei other than transition-metal guests' own, the method passed its check against 73 measured couplings of 45 centres: HSE06's median error in a coupling's size was 7%, with 65 within 30%. DD-PBE0's was 7%, r²SCAN's 10% and PBEsol's 19%. HSE06's median error in 16 measured quadrupole couplings' sizes was 8%, and 58 of 71 centres had the point group of their source's model. Signs weren't checked, and many of the measured values were read from abstracts or from others' tables. Another 8 measured centres have no finished calculation.", "known_error": "In tests in HSE06 on a few centres, the largest coupling of the atom with the most spin changed by up to 7% in a cell twice as large (5 centres, in SiC, AlN, Si₃N₄ and HfO₂), by up to 3% with a higher cutoff and finer grids (9 centres), and by under 1% when relaxed further (10). In the first two of those tests, weaker couplings changed by up to 11% and 6%. All of those were at the Γ point. For five more centres in smaller cells of InGaZnO₄, In₂O₃ and ZnO, three of them at a mean-value point, the higher cutoff and finer grids changed none by over 4%. In narrower gaps the spin reaches further, and the errors are larger: for Se⁺ in Si, in PBEsol, 512 sites on a mesh changed the nearest Si's coupling by about 20%, and a weaker one by over a factor of two. Each PAW file was tested on a few small radicals or free ions, against all-electron X2C in PySCF in the same functional, with the coupling's operator by our own code. Each isotope below has VASP's error in a for the worst test with s-like spin, and for the worst with pure p or d spin, whose a comes from polarisation alone, where there was such a test. Those errors are percentages of the all-electron HSE06 value, and a positive one lies on the side away from zero. With p or d spin, much of r²SCAN's and PBEsol's difference from HSE06 in a is this error in the core's treatment, so b and the atoms' spins compare the functionals more fairly. The field gradients weren't tested in that way. Quadrupole couplings of B, Zn, Ga, Ge and In may be somewhat off. Searching 61 defects again, with three times the random moves, found a lower state at 7 of their 183 stable charges (4%).", "definitions": "Couplings are for H = S·A·I, with the state's whole spin S, and include the sign of the isotope's magnetic moment. The isotropic part a is the contact term. The axial part b is half of the dipolar principal value of largest size, so an axial tensor has a + 2b along its axis and a − b across it. At g = 2, 28.0 MHz splits a line by 1 mT. Vzz is the electric field gradient's principal value of largest size, and η is |Vxx − Vyy|/|Vzz|. In the methods other than HSE06, b and Vzz are from the principal values whose axes lie nearest to HSE06's. An atom's spin is the net spin, in electrons, of all the space that is nearer to it than to any other atom, so a vacancy's is shared among its neighbours. The parts by angular momentum are those within its PAW sphere, which misses much of a diffuse orbital and can take in some of a neighbour's. Places are in Å from the defect's middle. They and the axes are in the Cartesian frame of the primitive cell below. A small v is a vacancy.", "notes": ["In the search for starts this host's cell held electrons even around isovalent Zr, so a weakly held electron may be partly the host's own."], "structure_in_HSE06": {"in_words": "One Mg lies 0.56 Å from a 7-fold site of Hf, with 6 O at 1.93 to 2.36 Å and 1 N at 2.29 Å. One N lies between the sites, with 2 O at 1.34 to 1.36 Å, 1 Mg at 2.29 Å and 1 Hf at 2.31 Å. A 3-fold site of O is empty, 2.55 Å from the Mg and 1.37 Å from the N. Those two atoms are 2.29 Å apart. Of the host's other atoms, these have drawn apart: Hf–O from 2.14 to 2.83 Å.", "atoms_as_element_x_y_z_spin": ["Mg 0.99 -1.18 0.15 0.00", "N -0.04 0.84 0.38 0.60", "O 1.07 0.84 -0.37 0.20", "O 0.25 0.49 1.65 0.13", "O 2.28 -1.69 1.49 0.00", "O -0.32 -1.93 -1.16 0.00", "O 2.45 -1.74 -1.13 0.00", "O -0.41 -2.02 1.46 0.00", "Hf -1.89 2.22 0.26 0.01", "Hf -1.52 -0.79 -2.51 0.00", "O -3.36 1.00 -0.56 0.00", "O -0.42 3.10 1.51 0.02", "O -0.30 2.99 -1.08 0.00", "O 0.21 0.32 -3.05 0.00", "O -2.84 -1.60 -1.10 0.00", "O -2.32 1.02 1.95 0.00", "O 1.64 -3.96 -0.50 0.00", "O -2.32 1.02 -3.06 0.00"]}, "spin_on_all_atoms_by_element": {"HSE06": {"Hf": 0.02, "Mg": 0.0, "N": 0.6, "O": 0.38}, "DD-PBE0": {"Hf": 0.02, "Mg": 0.0, "N": 0.59, "O": 0.38}, "r²SCAN": {"Hf": 0.03, "Mg": 0.0, "N": 0.58, "O": 0.39}, "PBEsol": {"Hf": 0.04, "Mg": 0.01, "N": 0.53, "O": 0.43}}, "isotopes": {"¹⁴N": {"I": "1", "γ/2π_MHz/T": 3.078, "Q_barn": 0.02044, "natural_abundance_percent": 99.632, "tests_on_radicals": {"with s-like spin": {"all_electron_a_in_HSE06_MHz": 127, "VASP's_error_percent": {"HSE06": 2, "r²SCAN": 13, "PBEsol": 5}}, "with pure p spin": {"all_electron_a_in_HSE06_MHz": 26.2, "VASP's_error_percent": {"HSE06": 6, "r²SCAN": 67, "PBEsol": 22}}, "VASP's_error_in_b_in_HSE06_percent": 3}}, "²⁵Mg": {"I": "5/2", "γ/2π_MHz/T": -2.608, "Q_barn": 0.199, "natural_abundance_percent": 10.0, "tests_on_radicals": {"with s-like spin": {"all_electron_a_in_HSE06_MHz": -177, "VASP's_error_percent": {"HSE06": 0, "r²SCAN": -6, "PBEsol": 0}}, "VASP's_error_in_b_in_HSE06_percent": 1}}, "¹⁷O": {"I": "5/2", "γ/2π_MHz/T": -5.774, "Q_barn": -0.0256, "natural_abundance_percent": 0.038, "tests_on_radicals": {"with s-like spin": {"all_electron_a_in_HSE06_MHz": -275, "VASP's_error_percent": {"HSE06": 3, "r²SCAN": 15, "PBEsol": 6}}, "with pure p spin": {"all_electron_a_in_HSE06_MHz": -58.8, "VASP's_error_percent": {"HSE06": 5, "r²SCAN": 69, "PBEsol": 19}}, "VASP's_error_in_b_in_HSE06_percent": 2}}, "¹⁷⁷Hf": {"I": "7/2", "γ/2π_MHz/T": 1.728, "Q_barn": 3.37, "natural_abundance_percent": 18.6, "tests_on_radicals": {"with pure d spin": "none", "with s-like spin": {"all_electron_a_in_HSE06_MHz": 511, "VASP's_error_percent": {"HSE06": 10, "r²SCAN": 10, "PBEsol": 12}}, "VASP's_error_in_b_in_HSE06_percent": -7}}}, "about_the_shells": "No symmetry was imposed on the runs. The approximate point group has those of the crystal's operations that keep the nearby atoms within 0.07 Å (0.2 Å in a flexible network, if its bonds match), and the main spins and their couplings within 15%, in HSE06 or on a mesh if one was run. Spins and tensors are averaged over it, since the supercell and its k-point often have less symmetry than the defect. Where they split like nuclei by more than that, the group found is too low. A shell is the nuclei of one element that lie about as far from the defect's middle and whose principal values match within about 5% of the largest, by symmetry or by chance. Its values are their mean, and its place, neighbours and axis are those of one of them. Only the defect's own atoms, those with the most spin and the most strongly coupled are given, and none that lies nearly as close to the defect's image in the next cell. The values are for one frozen structure, whose spin can be gathered on fewer atoms than ESR finds. A real centre that hops or tunnels between like distortions shows their average, and one on another of the host's sites may differ.", "approximate_point_group": "C1", "shells": [{"nucleus": "¹⁴N", "count": 1, "role": "the defect's own and the one with the most spin in HSE06", "place_Å": "-0.04 0.84 0.38", "neighbours": "2 O at 1.34 to 1.36 Å, 1 Mg at 2.29 Å and 1 Hf at 2.31 Å", "spin_on_each_atom": {"HSE06": 0.597, "DD-PBE0": 0.589, "r²SCAN": 0.579, "PBEsol": 0.53}, "spin_in_its_sphere_in_HSE06": {"s": 0.02, "p": 0.432}, "isotropic_a_MHz": {"HSE06": 35.9, "DD-PBE0": 33.2, "r²SCAN": 49.0, "PBEsol": 19.2}, "core's_part_of_a_in_HSE06_MHz": -36.3, "axial_b_MHz": {"HSE06": 36.7, "DD-PBE0": 36.2, "r²SCAN": 36.5, "PBEsol": 31.8}, "principal_values_in_HSE06_MHz": [109, -1.45, -0.13], "axis_of_b_in_HSE06": "0.16 0.96 0.23", "quadrupole_coupling_eQVzz/h_MHz": {"HSE06": 4.67, "DD-PBE0": 4.68, "r²SCAN": 4.72, "PBEsol": 4.59}, "η_in_HSE06": 0.35}, {"nucleus": "²⁵Mg", "count": 1, "role": "the defect's own", "place_Å": "0.99 -1.18 0.15", "from_the_nearest_atom_with_the_most_spin_Å": 2.29, "neighbours": "6 O at 1.93 to 2.36 Å and 1 N at 2.29 Å", "spin_on_each_atom": {"HSE06": 0.004, "DD-PBE0": 0.004, "r²SCAN": 0.004, "PBEsol": 0.007}, "spin_in_its_sphere_in_HSE06": {"s": -0.001, "p": -0.001, "d": 0.001}, "isotropic_a_MHz": {"HSE06": 2.17, "DD-PBE0": 2.01, "r²SCAN": 1.72, "PBEsol": 1.0}, "axial_b_MHz": {"HSE06": 0.18, "DD-PBE0": 0.18, "r²SCAN": 0.17, "PBEsol": 0.2}, "principal_values_in_HSE06_MHz": [2.53, 2.02, 1.95], "axis_of_b_in_HSE06": "0.39 0.06 0.92", "quadrupole_coupling_eQVzz/h_MHz": {"HSE06": 12.8, "DD-PBE0": 12.7, "r²SCAN": 12.9, "PBEsol": 12.2}, "η_in_HSE06": 0.79}, {"nucleus": "¹⁷O", "count": 1, "place_Å": "1.07 0.84 -0.37", "from_the_nearest_atom_with_the_most_spin_Å": 1.34, "neighbours": "1 N at 1.34 Å, 1 Mg at 2.09 Å and 2 Hf at 2.39 to 2.83 Å", "spin_on_each_atom": {"HSE06": 0.196, "DD-PBE0": 0.198, "r²SCAN": 0.196, "PBEsol": 0.203}, "spin_in_its_sphere_in_HSE06": {"s": 0.004, "p": 0.156}, "isotropic_a_MHz": {"HSE06": -22.5, "DD-PBE0": -20.5, "r²SCAN": -31.5, "PBEsol": -10.1}, "core's_part_of_a_in_HSE06_MHz": 28.5, "axial_b_MHz": {"HSE06": -36.6, "DD-PBE0": -36.5, "r²SCAN": -36.0, "PBEsol": -35.1}, "principal_values_in_HSE06_MHz": [-95.7, 15.3, 12.9], "axis_of_b_in_HSE06": "0.25 0.92 0.29", "quadrupole_coupling_eQVzz/h_MHz": {"HSE06": -12.4, "DD-PBE0": -12.3, "r²SCAN": -12.2, "PBEsol": -11.4}, "η_in_HSE06": 0.39}, {"nucleus": "¹⁷O", "count": 1, "place_Å": "0.25 0.49 1.65", "from_the_nearest_atom_with_the_most_spin_Å": 1.36, "neighbours": "1 N at 1.36 Å, 2 Hf at 2.24 to 2.39 Å and 1 Mg at 2.36 Å", "spin_on_each_atom": {"HSE06": 0.129, "DD-PBE0": 0.131, "r²SCAN": 0.134, "PBEsol": 0.141}, "spin_in_its_sphere_in_HSE06": {"s": 0.003, "p": 0.096}, "isotropic_a_MHz": {"HSE06": -18.6, "DD-PBE0": -17.4, "r²SCAN": -25.9, "PBEsol": -10.7}, "core's_part_of_a_in_HSE06_MHz": 17.8, "axial_b_MHz": {"HSE06": -24.4, "DD-PBE0": -24.5, "r²SCAN": -24.6, "PBEsol": -24.4}, "principal_values_in_HSE06_MHz": [-67.4, 6.88, 4.73], "axis_of_b_in_HSE06": "0.09 0.95 0.29", "quadrupole_coupling_eQVzz/h_MHz": {"HSE06": -12.8, "DD-PBE0": -12.7, "r²SCAN": -12.7, "PBEsol": -11.8}, "η_in_HSE06": 0.46}, {"nucleus": "¹⁷⁷Hf", "count": 1, "place_Å": "1.22 2.16 2.78", "from_the_nearest_atom_with_the_most_spin_Å": 3.02, "neighbours": "7 O at 2.08 to 2.28 Å", "spin_on_each_atom": {"HSE06": 0.01, "DD-PBE0": 0.011, "r²SCAN": 0.011, "PBEsol": 0.013}, "spin_in_its_sphere_in_HSE06": {"s": 0.001, "p": 0.002, "d": 0.007}, "isotropic_a_MHz": {"HSE06": 32.0, "DD-PBE0": 32.8, "r²SCAN": 34.6, "PBEsol": 37.9}, "axial_b_MHz": {"HSE06": 3.11, "DD-PBE0": 3.19, "r²SCAN": 3.16, "PBEsol": 3.69}, "principal_values_in_HSE06_MHz": [38.2, 28.9, 28.8], "axis_of_b_in_HSE06": "0.60 0.68 0.42"}, {"nucleus": "¹⁷O", "count": 1, "place_Å": "-0.42 3.10 1.51", "from_the_nearest_atom_with_the_most_spin_Å": 2.55, "neighbours": "4 Hf at 2.12 to 2.28 Å", "spin_on_each_atom": {"HSE06": 0.015, "DD-PBE0": 0.015, "r²SCAN": 0.017, "PBEsol": 0.018}, "spin_in_its_sphere_in_HSE06": {"s": 0.001, "p": 0.011}, "isotropic_a_MHz": {"HSE06": -4.36, "DD-PBE0": -4.23, "r²SCAN": -5.33, "PBEsol": -3.51}, "core's_part_of_a_in_HSE06_MHz": 1.85, "axial_b_MHz": {"HSE06": -2.74, "DD-PBE0": -2.76, "r²SCAN": -3.02, "PBEsol": -2.97}, "principal_values_in_HSE06_MHz": [-9.85, -1.65, -1.58], "axis_of_b_in_HSE06": "-0.25 0.80 0.54", "quadrupole_coupling_eQVzz/h_MHz": {"HSE06": -1.45, "DD-PBE0": -1.44, "r²SCAN": -1.44, "PBEsol": -1.37}, "η_in_HSE06": 0.26}, {"nucleus": "¹⁷⁷Hf", "count": 1, "place_Å": "-1.89 2.22 0.26", "from_the_nearest_atom_with_the_most_spin_Å": 2.31, "neighbours": "6 O at 2.05 to 2.22 Å and 1 N at 2.31 Å", "spin_on_each_atom": {"HSE06": 0.006, "DD-PBE0": 0.006, "r²SCAN": 0.006, "PBEsol": 0.011}, "spin_in_its_sphere_in_HSE06": {"d": 0.005}, "isotropic_a_MHz": {"HSE06": -7.38, "DD-PBE0": -7.02, "r²SCAN": -9.99, "PBEsol": -5.88}, "axial_b_MHz": {"HSE06": 1.1, "DD-PBE0": 1.12, "r²SCAN": 1.03, "PBEsol": 1.23}, "principal_values_in_HSE06_MHz": [-8.96, -8.0, -5.18], "axis_of_b_in_HSE06": "0.85 -0.26 0.45"}, {"nucleus": "¹⁷O", "count": 1, "place_Å": "2.34 3.18 -1.05", "from_the_nearest_atom_with_the_most_spin_Å": 3.63, "neighbours": "4 Hf at 2.10 to 2.34 Å", "spin_on_each_atom": {"HSE06": 0.008, "DD-PBE0": 0.008, "r²SCAN": 0.009, "PBEsol": 0.011}, "spin_in_its_sphere_in_HSE06": {"p": 0.006}, "isotropic_a_MHz": {"HSE06": -2.83, "DD-PBE0": -2.85, "r²SCAN": -3.62, "PBEsol": -3.01}, "core's_part_of_a_in_HSE06_MHz": 0.97, "axial_b_MHz": {"HSE06": -1.39, "DD-PBE0": -1.44, "r²SCAN": -1.6, "PBEsol": -1.8}, "principal_values_in_HSE06_MHz": [-5.62, -1.46, -1.43], "axis_of_b_in_HSE06": "0.48 0.82 -0.31", "quadrupole_coupling_eQVzz/h_MHz": {"HSE06": 0.97, "DD-PBE0": 0.97, "r²SCAN": 1.0, "PBEsol": 0.92}, "η_in_HSE06": 0.71}], "agreement_between_methods": {"about": "Each is against HSE06. The overlap is 1 − Σ|s − s′|/Σ(|s| + |s′|) over all atoms, and is 1 where their spins are the same. The counts and the mean are over the shells above that have a principal value of 5 MHz or more in HSE06, and the mean is of the changes' sizes, in the principal value whose axis lies nearest to that of HSE06's largest. DD-PBE0 has nearly HSE06's share of exact exchange in this host, so their agreement is little test.", "DD-PBE0": {"overlap_of_the_atoms'_spins": 0.99, "shells_with_the_same_sign_of_a": "7 of 7", "same_strongest_shell": true, "mean_change_in_the_largest_principal_value_percent": 2}, "r²SCAN": {"overlap_of_the_atoms'_spins": 0.98, "shells_with_the_same_sign_of_a": "7 of 7", "same_strongest_shell": true, "mean_change_in_the_largest_principal_value_percent": 15}, "PBEsol": {"overlap_of_the_atoms'_spins": 0.93, "shells_with_the_same_sign_of_a": "7 of 7", "same_strongest_shell": true, "mean_change_in_the_largest_principal_value_percent": 16}}, "host_crystal": {"space_group": "Pca2_1", "primitive_cell_Å": ["0.0000 5.0301 0.0000", "0.0000 0.0000 5.0588", "5.2461 0.0000 0.0000"], "supercell_matrix": [[-2, 1, -1], [1, -2, -1], [-1, -2, 1]], "nearest_image_Å": 12.4}, "run_times": ["a rough start in PBEsol or PBEsol+U, an HSE06 relaxation, and the couplings in HSE06 and then in the three other methods, in VASP (144 atoms): 7,900 s on 16 vCPUs (AMD EPYC)."]}